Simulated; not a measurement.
{"layers_of": "B", "formula": "B", "series": "Only the coverage changes.", "face": "Ni(111)", "about": "Part of a network of reactions for the thermal atomic layer deposition of Ni on itself. The slab was cut from the crystal at rev-vdW-DF2's lattice (a = 3.497 Å), and is 6.1 Å thick, with its lowest 50% of atoms held. It's a magnet in rev-vdW-DF2, with up to 0.7 μB on an atom, and the learned potentials that proposed its structures take no spin. In rev-vdW-DF2's tests of this slab with Cl, CO and an adatom, a finer k-mesh than the energies' moved an energy of adsorption by up to 0.01 eV (0.8%), a wider cell (where the site was the same) by 0.007 eV (0.4%), and more held layers by 0.01 eV (0.6%), where the percentages are of those energies' mean size. r²SCAN+rVV10 makes the clean slab a stronger magnet than rev-vdW-DF2 does (0.81 μB an atom against 0.65), and can stand apart on it: counted from CH₄ and H₂, it puts a C atom 0.48 eV higher, against at most 0.13 on the pure metals without spin.", "method": "Plane-wave PAW DFT in our DFT code. rev-vdW-DF2 made the structures and vibrations, from starts that learned potentials proposed, and r²SCAN+rVV10, optB88-vdW and RPBE are single points on those structures. optB88-vdW is close kin to rev-vdW-DF2, so their agreement shows little. RPBE has no dispersion, so it binds large fragments too weakly, to the slab and to each other. A star marks what is adsorbed. Energies are electronic, with no zero-point energy unless they say so. PET-MAD ran with D3 dispersion. The slab is Ni64, with its lowest 32 atoms held, in a cell of 0.85 nm² by 22.5 Å, with a dipole correction. Its k-mesh is 2×2 shifted for structures and 3×3 shifted for energies, which are extrapolated from a Gaussian smearing of 0.2 eV. Each energy had a search for lower electronic states. rev-vdW-DF2's also tested for a magnet, and the other methods have spin only where it found one. Each layer is the lowest that was found with every copy whole and touching the slab, and with no atom of the slab over about 1.8 Å from its site. It has to repeat with the cell, so an order that doesn't fit is missed. Copies may not come within bonding distance, of about 1.25 single bonds, except by metal, Si or B atoms, or as bare P. Nothing here tests a layer against breaking up, or against a compound of the film.", "known_errors": ["Against 9 binding energies of H, O and small molecules on Ru, Rh and Ir, derived from measurements, the mean absolute error was 0.33 eV (29% of the mean size) in rev-vdW-DF2, 0.49 (43%) in r²SCAN+rVV10, 0.33 (29%) in optB88-vdW and 0.29 (25%) in RPBE. In rev-vdW-DF2, all of them were too strong. RPBE's error is mostly that of NH₃ and two alkanes, which it binds too weakly or not at all. In rev-vdW-DF2, 7 differences between them of over 0.2 eV (0.61 on average) were 25% off, and 100% had the right sign. So rev-vdW-DF2 missed our pass mark (0.2 eV and 25%, with differences under 50% off and 85% right in sign). Trends between faces are barely tested. No measured case had a halogen, a precursor or a large ligand, or was on Mo or a compound.", "Against the 7 densest layers seen in vacuum on Ru and Rh, the mean absolute error was 0.10 of a layer (17% of the mean size) in rev-vdW-DF2, 0.14 (23%) in r²SCAN+rVV10, 0.10 (17%) in optB88-vdW and 0.08 (14%) in RPBE. Ours end where one more molecule binds by under 30 kT, partly at assumed temperatures, and Cl's and Br's were 56% and 31% too dense in rev-vdW-DF2, though slow sticking may limit the measured ones. Against 2 measured falls of binding with coverage on Ru, the mean absolute error was 0.18 eV (41% of the mean size) in rev-vdW-DF2, 0.15 (34%) in r²SCAN+rVV10, 0.18 (40%) in optB88-vdW and 0.07 (16%) in RPBE. So rev-vdW-DF2 met our pass mark (20% in the layers, and 0.2 eV and 50% in the falls). No measured case was of a large ligand, or on Mo or a compound.", "For 42 random fragments and faces, a search twice as long from another seed differed by 0.010 eV a copy on average over 216 counts (4% of their mean change with coverage), and 0.24 at worst, where no atom of the slab had moved by over 0.8 Å. Where one had, it was 0.037 eV a copy on average over 69 counts (11% of their mean change with coverage), and 0.23 at worst.", "In 54 random cases with no spin in the narrower cells, VASP's r²SCAN+rVV10 gave the changes in a copy's mean energy with coverage within 0.011 eV of this program's on average (2.4% of their mean size), and 0.05 eV at worst."], "search": "At each count the learned potential PET-MAD began 64 to 128 relaxations, of ordered and random arrangements and of changes to the lowest. Another learned potential also ranked the lowest, with short anneals. DFT relaxed up to 4 of each count, and a lower one may exist.", "reaction": "BH3(g) → B* + 1.5 H2(g)", "how_to_read": "A further copy's energy is the mean for those added since the row before. Structures have z from the clean slab's highest atom. Only the last listed copy vibrates, with everything else still, and it needn't be a typical one.", "clean_face_in_rev-vdW-DF2": {"sides_Å": [[9.89, 0.0], [-4.95, 8.57]], "repeats_of_its_smallest_cell": 16, "work_function_eV": 5.33, "highest_atoms_Å": "Ni 1.24 0.71 -2.00; Ni 0.00 2.85 -2.00; Ni -1.23 5.00 -2.00; Ni -2.47 7.14 -2.00; Ni 3.71 0.71 -2.00; Ni 2.48 2.85 -2.00; Ni 1.24 4.99 -2.00; Ni 0.00 7.14 -2.00; Ni 6.18 0.71 -2.00; Ni 4.95 2.85 -2.00; Ni 3.71 4.99 -2.00; Ni 2.48 7.14 -2.00; Ni 8.66 0.71 -2.00; Ni 7.42 2.85 -2.00; Ni 6.18 4.99 -2.00; Ni 4.95 7.14 -2.00; Ni 0.00 0.00 0.00; Ni -1.23 2.14 0.00; Ni -2.47 4.28 0.00; Ni -3.71 6.42 0.00; Ni 2.47 0.00 0.00; Ni 1.24 2.14 0.00; Ni 0.00 4.28 0.00; Ni -1.23 6.42 0.00; Ni 4.95 0.00 0.00; Ni 3.71 2.14 0.00; Ni 2.47 4.28 0.00; Ni 1.24 6.42 0.00; Ni 7.42 0.00 0.00; Ni 6.18 2.14 0.00; Ni 4.95 4.28 0.00; Ni 3.71 6.42 0.00"}, "layers": [{"copies": 1, "per_nm²": 1.2, "each_further_copy_eV": {"rev-vdW-DF2": -1.13, "r²SCAN+rVV10": -0.78, "optB88-vdW": -0.95, "RPBE": -0.75, "range": "0.38 eV, 42% of their mean size (0.35 eV without RPBE)", "signs": "agree"}, "in_rev-vdW-DF2": {"copies_by_their_bonds": {"B to 6 Ni": 1}, "bonds_to_the_slab_Å": {"B–Ni": "1.88 to 1.93"}, "copies_under_a_slab_atom": 1, "mean_bader_charge_e": -0.01, "work_function_eV": 5.35, "moment_of_the_cell_μB": {"clean": 41.45, "with_it": 39.1}, "largest_move_of_a_slab_atom_Å": 0.29, "the_last_copy's_wavenumbers_cm-1": "587 594 651", "structure_Å": "B 1.24 -0.72 -0.79"}}, {"copies": 4, "per_nm²": 4.7, "mean_of_all_copies_eV": {"rev-vdW-DF2": -1.36, "r²SCAN+rVV10": -1.14, "optB88-vdW": -1.16, "RPBE": -1.06}, "in_rev-vdW-DF2": {"copies_by_their_bonds": {"B to 8 Ni": 2, "B to 6 Ni": 2}, "bonds_to_the_slab_Å": {"B–Ni": "1.89 to 2.47"}, "to_the_nearest_other_copy_Å": "3.19 to 3.26", "copies_under_a_slab_atom": 3, "mean_bader_charge_e": -0.06, "work_function_eV": 4.99, "moment_of_the_cell_μB": {"clean": 41.45, "with_it": 33.69}, "largest_move_of_a_slab_atom_Å": 1.47, "the_last_copy_is_bonded": "B to 6 Ni", "the_last_copy's_wavenumbers_cm-1": "258 313 651", "structure_Å": "B -1.79 2.02 -0.41; B -1.37 7.97 -0.64; B 1.71 2.06 -0.43; B -4.90 7.93 -0.10"}}, {"copies": 6, "per_nm²": 7.1, "mean_of_all_copies_eV": {"rev-vdW-DF2": -1.42, "r²SCAN+rVV10": -1.24, "optB88-vdW": -1.22, "RPBE": -1.13}, "in_rev-vdW-DF2": {"copies_by_their_bonds": {"B to 6 Ni": 3, "B to 9 Ni": 2, "B to 5 Ni": 1}, "bonds_to_the_slab_Å": {"B–Ni": "1.90 to 2.46"}, "to_the_nearest_other_copy_Å": "2.81 to 3.28", "copies_under_a_slab_atom": 3, "mean_bader_charge_e": -0.08, "work_function_eV": 4.89, "moment_of_the_cell_μB": {"clean": 41.45, "with_it": 29.9}, "largest_move_of_a_slab_atom_Å": 1.57, "the_last_copy_is_bonded": "B to 5 Ni", "the_last_copy's_wavenumbers_cm-1": "386 453 585", "structure_Å": "B 4.42 3.62 -0.31; B 6.68 6.28 -0.44; B 3.41 6.46 -0.43; B 1.52 3.00 -0.33; B 8.60 2.82 -0.39; B 8.83 0.34 1.24"}}, {"copies": 8, "per_nm²": 9.4, "mean_of_all_copies_eV": {"rev-vdW-DF2": -1.35, "r²SCAN+rVV10": -1.19, "optB88-vdW": -1.15, "RPBE": -1.04}, "in_rev-vdW-DF2": {"copies_by_their_bonds": {"B to 7 Ni": 3, "B to 6 Ni": 3, "B to 8 Ni": 1, "B to 4 Ni": 1}, "bonds_to_the_slab_Å": {"B–Ni": "1.86 to 2.29"}, "to_the_nearest_other_copy_Å": "1.88 to 3.58", "contacts_of_bonding_length_between_copies": {"B–B": 3}, "copies_under_a_slab_atom": 7, "mean_bader_charge_e": -0.06, "work_function_eV": 5.11, "moment_of_the_cell_μB": {"clean": 41.45, "with_it": 26.96}, "largest_move_of_a_slab_atom_Å": 1.43, "the_last_copy_is_bonded": "B to 6 Ni", "the_last_copy's_wavenumbers_cm-1": "342 501 595", "structure_Å": "B 3.58 7.40 -0.49; B 7.30 1.21 -0.51; B 0.92 1.87 -0.38; B 5.98 3.50 -0.48; B 3.77 4.27 1.43; B -1.35 7.79 -0.53; B 5.45 1.70 -0.65; B -4.72 6.32 -0.24"}}, {"copies": 10, "per_nm²": 11.8, "mean_of_all_copies_eV": {"rev-vdW-DF2": -1.35, "r²SCAN+rVV10": -1.23, "optB88-vdW": -1.15, "RPBE": -1.06}, "in_rev-vdW-DF2": {"copies_by_their_bonds": {"B to 7 Ni": 5, "B to 5 Ni": 2, "B to 6 Ni": 1, "B to 8 Ni": 1, "B to 4 Ni": 1}, "bonds_to_the_slab_Å": {"B–Ni": "1.89 to 2.47"}, "to_the_nearest_other_copy_Å": "1.80 to 2.51", "contacts_of_bonding_length_between_copies": {"B–B": 5}, "copies_under_a_slab_atom": 7, "mean_bader_charge_e": -0.06, "work_function_eV": 5.14, "moment_of_the_cell_μB": {"clean": 41.45, "with_it": 25.29}, "largest_move_of_a_slab_atom_Å": 1.56, "the_last_copy_is_bonded": "B to 7 Ni", "the_last_copy's_wavenumbers_cm-1": "348 538 590", "structure_Å": "B 3.78 6.72 -0.58; B 7.48 1.45 -0.48; B 4.81 4.62 -0.38; B 0.09 1.74 -0.34; B 3.33 3.59 -0.42; B 3.77 7.33 1.14; B 2.62 3.06 1.24; B -1.19 6.68 -0.49; B 7.42 2.73 1.25; B -2.89 6.03 -0.43"}}, {"copies": 12, "per_nm²": 14.2, "mean_of_all_copies_eV": {"rev-vdW-DF2": -1.28, "r²SCAN+rVV10": -1.18, "optB88-vdW": -1.09, "RPBE": -1.01}, "in_rev-vdW-DF2": {"copies_by_their_bonds": {"B to 7 Ni": 6, "B to 5 Ni": 3, "B to 4 Ni": 2, "B to 8 Ni": 1}, "bonds_to_the_slab_Å": {"B–Ni": "1.86 to 2.46"}, "to_the_nearest_other_copy_Å": "1.74 to 1.93", "contacts_of_bonding_length_between_copies": {"B–B": 8}, "copies_under_a_slab_atom": 7, "mean_bader_charge_e": -0.09, "work_function_eV": 5.29, "moment_of_the_cell_μB": {"clean": 41.45, "with_it": 25.17}, "largest_move_of_a_slab_atom_Å": 1.61, "the_last_copy_is_bonded": "B to 5 Ni", "the_last_copy's_wavenumbers_cm-1": "293 512 600", "structure_Å": "B 3.80 6.72 -0.54; B 8.30 2.40 -0.42; B 5.00 4.50 -0.43; B 0.15 1.72 -0.26; B 3.47 3.54 -0.43; B 3.93 7.26 1.15; B 2.77 3.26 1.30; B -1.11 6.65 -0.46; B 7.52 2.73 1.32; B -2.82 6.03 -0.40; B -0.68 7.18 1.27; B 1.33 4.20 1.51"}}, {"copies": 13, "per_nm²": 15.3, "mean_of_all_copies_eV": {"rev-vdW-DF2": -1.26, "r²SCAN+rVV10": -1.17, "optB88-vdW": -1.06, "RPBE": -0.98}, "in_rev-vdW-DF2": {"copies_by_their_bonds": {"B to 7 Ni": 5, "B to 4 Ni": 3, "B to 5 Ni": 2, "B to 6 Ni": 1, "B to 8 Ni": 1, "B to 3 Ni": 1}, "bonds_to_the_slab_Å": {"B–Ni": "1.89 to 2.40"}, "to_the_nearest_other_copy_Å": "1.66 to 1.95", "contacts_of_bonding_length_between_copies": {"B–B": 9}, "copies_under_a_slab_atom": 7, "mean_bader_charge_e": -0.09, "work_function_eV": 5.26, "moment_of_the_cell_μB": {"clean": 41.45, "with_it": 25.32}, "largest_move_of_a_slab_atom_Å": 1.61, "the_last_copy_is_bonded": "B to 3 Ni", "the_last_copy's_wavenumbers_cm-1": "361 549 699", "structure_Å": "B 3.79 6.72 -0.54; B 8.29 2.42 -0.41; B 4.99 4.48 -0.46; B 0.13 1.75 -0.23; B 3.44 3.59 -0.44; B 3.92 7.18 1.19; B 2.76 3.30 1.30; B -1.05 6.60 -0.40; B 7.49 2.78 1.34; B -2.76 5.97 -0.45; B -0.72 7.24 1.42; B 1.31 4.19 1.56; B 3.76 0.27 1.43"}}, {"copies": 14, "per_nm²": 16.5, "mean_of_all_copies_eV": {"rev-vdW-DF2": -1.11, "r²SCAN+rVV10": -1.12, "optB88-vdW": -0.95, "RPBE": -0.85}, "in_rev-vdW-DF2": {"copies_by_their_bonds": {"B to 3 Ni": 12, "B to 1 Ni": 2}, "bonds_to_the_slab_Å": {"B–Ni": "1.95 to 2.47"}, "to_the_nearest_other_copy_Å": "1.67 to 1.78", "contacts_of_bonding_length_between_copies": {"B–B": 26}, "mean_bader_charge_e": -0.04, "work_function_eV": 5.18, "moment_of_the_cell_μB": {"clean": 41.45, "with_it": 36.67}, "largest_move_of_a_slab_atom_Å": 0.1, "the_last_copy_is_bonded": "B to 3 Ni", "the_last_copy's_wavenumbers_cm-1": "379 423 635", "structure_Å": "B -0.29 1.17 1.68; B 4.65 1.17 1.68; B 3.72 3.90 1.44; B -1.23 3.90 1.44; B 1.24 0.50 1.49; B 6.19 0.50 1.49; B 2.15 3.06 1.73; B 7.10 3.06 1.73; B 3.71 2.42 2.28; B 8.66 2.42 2.28; B 2.78 1.17 1.68; B 7.73 1.17 1.68; B 0.33 3.05 1.73; B 5.28 3.05 1.73"}}, {"copies": 16, "per_nm²": 18.9, "each_further_copy_eV": {"rev-vdW-DF2": -1.26, "r²SCAN+rVV10": -1.1, "optB88-vdW": -1.26, "RPBE": -0.9, "range": "0.36 eV, 32% of their mean size (0.16 eV without RPBE)", "signs": "agree"}, "mean_of_all_copies_eV": {"rev-vdW-DF2": -1.13, "r²SCAN+rVV10": -1.12, "optB88-vdW": -0.99, "RPBE": -0.86}, "in_rev-vdW-DF2": {"copies_by_their_bonds": {"B to 3 Ni": 8, "B to 2 Ni": 7, "B to 1 Ni": 1}, "bonds_to_the_slab_Å": {"B–Ni": "1.99 to 2.48"}, "to_the_nearest_other_copy_Å": "1.63 to 1.71", "contacts_of_bonding_length_between_copies": {"B–B": 25}, "mean_bader_charge_e": -0.02, "work_function_eV": 5.47, "moment_of_the_cell_μB": {"clean": 41.45, "with_it": 34.34}, "largest_move_of_a_slab_atom_Å": 0.22, "the_last_copy_is_bonded": "B to 3 Ni", "the_last_copy's_wavenumbers_cm-1": "265 409 892", "structure_Å": "B 2.55 7.14 1.55; B 1.76 4.00 1.92; B 3.29 3.10 1.71; B 5.41 6.20 1.82; B 3.23 8.72 1.84; B 0.24 3.14 1.78; B 1.75 2.36 2.13; B 4.33 7.47 1.86; B 6.74 3.16 1.79; B 7.59 1.67 1.64; B 5.90 4.65 1.68; B 4.96 3.10 1.54; B -3.35 9.37 1.65; B -3.77 7.77 1.56; B -1.40 3.24 1.64; B 2.02 5.58 1.61"}}, {"copies": 20, "per_nm²": 23.6, "each_further_copy_eV": {"rev-vdW-DF2": -1.01, "r²SCAN+rVV10": -1.0, "optB88-vdW": -0.79, "RPBE": -0.74, "range": "0.27 eV, 31% of their mean size (0.22 eV without RPBE)", "signs": "agree"}, "mean_of_all_copies_eV": {"rev-vdW-DF2": -1.11, "r²SCAN+rVV10": -1.1, "optB88-vdW": -0.95, "RPBE": -0.83}, "in_rev-vdW-DF2": {"copies_by_their_bonds": {"B to 3 Ni": 10, "B to 2 Ni": 8, "B to 1 Ni": 2}, "bonds_to_the_slab_Å": {"B–Ni": "1.91 to 2.36"}, "to_the_nearest_other_copy_Å": "1.65 to 1.75", "contacts_of_bonding_length_between_copies": {"B–B": 35}, "mean_bader_charge_e": -0.02, "work_function_eV": 5.28, "moment_of_the_cell_μB": {"clean": 41.45, "with_it": 33.03}, "largest_move_of_a_slab_atom_Å": 0.28, "the_last_copy_is_bonded": "B to 3 Ni", "the_last_copy's_wavenumbers_cm-1": "387 581 718", "structure_Å": "B 4.96 6.02 1.35; B 3.76 3.29 1.67; B 5.47 3.29 1.74; B 1.70 5.16 1.87; B 1.95 3.46 1.87; B 4.05 7.42 1.80; B 7.14 2.94 1.80; B -4.13 7.51 1.79; B 2.60 1.91 1.83; B 0.32 4.23 2.13; B 2.51 6.61 1.82; B 0.06 5.91 1.62; B 1.03 7.66 1.64; B -1.17 3.61 1.69; B 7.43 1.27 1.64; B -0.67 7.47 1.79; B 7.51 -0.30 2.15; B -2.41 7.49 1.50; B 1.64 0.47 1.54; B 3.43 0.44 1.52"}}], "denser_layers": "The search stopped at our limit of 24 copies a nm². The last rows may lie past any real saturation.", "unevenness": "In rev-vdW-DF2 these counts lie above patches of a thinner and a denser layer: 4 (0.24 eV a cell), 8 (0.24 eV a cell), 14 (1.58 eV a cell), 16 (0.72 eV a cell). Either the copies gather into islands, or the denser layer rebuilds the face, or the cell or the search missed a lower arrangement.", "lower_structures": ["In rev-vdW-DF2, with 10 in the cell, a start in which one of the slab's atoms left its site ended 0.31 eV a cell lower, so that layer is at best metastable.", "In rev-vdW-DF2, with 12 in the cell, a start in which one of the slab's atoms left its site ended 0.61 eV a cell lower, so that layer is at best metastable."], "whether_the_methods_agree_on_further_copies": {"margin_eV": 0.05, "on_each_member's_sign": {"agree": 3, "disagree": 0}, "on_each_pair's_order": {"agree": 2, "disagree": 1}}, "doubts": ["Some of these results are doubtful; see the notes after them."], "notes_on_the_results": {"doubts": ["With 4, 6, 8, 10, 12, 13 in the cell, atoms of the slab move by up to 1.6 Å, which the listed structures don't show. So those energies include a lifting of atoms or a rebuilding of the face, which wasn't searched for itself. They can lie several eV a cell above the lowest, so no further copy's energy is listed between such a row and the next.", "With 10, 12, 13 in the cell, the slab's top atoms have slid sideways together, by up to 0.7 Å. Whether a thicker slab would do so wasn't tested."]}, "run_times": ["a search for a fragment's layers with the learned potential PET-MAD (84 atoms): 4,079 s on 16 vCPUs (Intel Xeon).", "anneals by molecular dynamics, and relaxations with a learned potential, and not DFT, 10 runs (65 to 84 atoms): 92 to 150 s each on one shared H100.", "relaxations with a learned potential, and not DFT, 10 runs (65 to 84 atoms): 1 to 5 s each on one shared H100.", "rev-vdW-DF2 relaxation of a slab in our DFT code, 36 runs (64 to 84 atoms): 78 to 727 s each on 16 vCPUs (AMD EPYC, Intel Xeon).", "rev-vdW-DF2 single point on a slab in our DFT code, with a search for lower electronic states, 12 runs (64 to 84 atoms): 139 to 604 s each on 16 vCPUs (AMD EPYC, Intel Xeon).", "r²SCAN+rVV10 single point on a slab in our DFT code, with a search for lower electronic states, 11 runs (64 to 84 atoms): 492 to 2,165 s each on 16 vCPUs (AMD EPYC, Intel Xeon).", "optB88-vdW single point on a slab in our DFT code, with a search for lower electronic states, 11 runs (64 to 84 atoms): 158 to 658 s each on 16 vCPUs (AMD EPYC, Intel Xeon).", "RPBE single point on a slab in our DFT code, with a search for lower electronic states, 11 runs (64 to 84 atoms): 122 to 597 s each on 16 vCPUs (AMD EPYC, Intel Xeon).", "rev-vdW-DF2 force constants of an adsorbate by finite differences in our DFT code, 10 runs (65 to 84 atoms): 128 to 637 s each on 16 vCPUs (AMD EPYC, Intel Xeon)."]}